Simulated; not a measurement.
{"material": "amorphous Al₀.₇Ge₀.₃O₁.₆₅ on GaN", "family": "amorphous insulators on GaN and silicon carbide", "design": {"channel": "GaN", "host": "Al", "guest": "Ge", "share": 0.3, "nitrogen": 0}, "what": "one periodic stack of amorphous Al₀.₇Ge₀.₃O₁.₆₅ and GaN(0001), with two interfaces", "formula": "Al32Ga120Ge14H18N120O85", "method": "Quenched from the melt with the learned potential PET-MAD, and partly relaxed in r²SCAN with the channel's inner planes held. The barriers use this stack's line-up, HSE06 edges for the channel, and dielectric-dependent PBE0 edges for the vibrating glass. The channel is two mirrored halves, whose backs are capped with hydrogen and face each other across a gap.", "check_against_measurements": {"summary": "Barriers for holes were compared with 18 photoemission values from three groups, mostly of simple oxides on GaN. A change of insulator within one group's values was 0.63 eV off, against 1.03 eV for predicting no change, but among the metal oxides alone it was hardly better than predicting no change. Barriers for electrons failed the same check (1.6 eV off, no better than no change), and oxynitrides, the interface's own dipole and the other properties are unchecked.", "properties": {"barrier for holes": {"bar": "missed, with an error in a change of 0.63 eV, where 0.5 was allowed and predicting no change gives 1.03", "least_change_taken_as_resolved": "0.65 eV"}}, "failed": {"barrier for electrons": "an error in a change of 1.63 eV, against a bar of 0.50 and 1.60 for predicting no change"}}, "known_limit": "Against 12 measured cases on GaN and SiC, ten of this method's conduction edges were within about 0.8 eV, as often high as low. MgO's was about 3 eV too low, and that of an oxide of Al and Ti 1.5 eV too high. So a change in the barrier for electrons between insulators was no better than predicting none.", "caveats": ["By our own rule, a cell is partly crystallised if its cations' strongest Bragg peak is over half a perfect crystal's. Glassy ones have 0.15 to 0.4 of it, and some lie between.", "The hybrid's gaps of these glasses can miss those of real films by about 2 eV either way. Silica's is 9.9 eV against a measured 8.9 (Afanas'ev and Stesmans, 2000), and MgO's barriers on GaN are 2.3 eV for holes and 0.1 for electrons, against a measured 1.2 and 2.8 (Supardan and colleagues, 2019)."], "against_photoemission": "This very pair wasn't compared. In the check's Al₂O₃ on GaN, the insulator's conduction edge over the channel's valence edge is 0.13 eV above the median of 3 series of measurements (whose values span 0.8 eV), and the barrier for holes is within 0.1 eV of the median of 2 series of measurements (whose values span 0.8 eV). This design may miss by another amount.", "quench_ps": 14.1, "partly_crystallised": false, "strongest_bragg_peak_of_the_cations": 0.204, "barriers_ev": {"electrons": 2.589, "holes": 0.912}, "r2scan_gap_at_one_k_point_ev": 1.66, "largest_force_left_ev_angstrom": 0.102, "structure_from_learned_potential": {"lattice_angstrom": [[9.567, 5.524, 0.0], [-9.567, 5.524, 0.0], [0.0, 0.0, 44.888]], "sites_fractional": [["Ga", 0.9985, 0.5001, 0.6269], ["Ga", 0.1609, 0.8366, 0.6241], ["Ga", 0.9965, 0.0008, 0.6231], ["Ga", 0.1599, 0.3328, 0.6236], ["Ga", 0.3367, 0.6784, 0.6245], ["Ga", 0.3223, 0.168, 0.6248], ["Ga", 0.4943, 0.5016, 0.6241], ["Ga", 0.6654, 0.8372, 0.6245], ["Ga", 0.4914, 0.0047, 0.6246], ["Ga", 0.6582, 0.3328, 0.6267], ["Ga", 0.8271, 0.669, 0.6249], ["Ga", 0.8278, 0.1698, 0.6237], ["N", 0.1642, 0.6685, 0.6116], ["N", 0.3254, 0.003, 0.6097], ["N", 0.1605, 0.1675, 0.6093], ["N", 0.3282, 0.5049, 0.6118], ["N", 0.503, 0.8428, 0.6099], ["N", 0.4933, 0.3336, 0.6108], ["N", 0.6615, 0.6687, 0.6102], ["N", 0.8304, 0.0027, 0.6104], ["N", 0.6591, 0.1694, 0.6109], ["N", 0.8288, 0.5003, 0.6132], ["N", 0.9933, 0.8314, 0.6101], ["N", 0.9963, 0.3365, 0.6097], ["Ga", 0.166, 0.6664, 0.5677], ["Ga", 0.3325, 0.0005, 0.5669], ["Ga", 0.1664, 0.1666, 0.5664], ["Ga", 0.3327, 0.5007, 0.5674], ["Ga", 0.501, 0.8349, 0.5668], ["Ga", 0.4993, 0.3329, 0.5674], ["Ga", 0.6663, 0.6671, 0.567], ["Ga", 0.8329, 0.0004, 0.567], ["Ga", 0.6654, 0.1671, 0.5674], ["Ga", 0.8328, 0.4996, 0.5682], ["Ga", 0.9993, 0.8328, 0.5668], ["Ga", 0.9996, 0.3341, 0.5669], ["N", 0.0, 0.5, 0.5529], ["N", 0.1667, 0.8333, 0.5529], ["N", 0.0, 0.0, 0.5529], ["N", 0.1667, 0.3333, 0.5529], ["N", 0.3333, 0.6667, 0.5529], ["N", 0.3333, 0.1667, 0.5529], ["N", 0.5, 0.5, 0.5529], ["N", 0.6667, 0.8333, 0.5529], ["N", 0.5, 0.0, 0.5529], ["N", 0.6667, 0.3333, 0.5529], ["N", 0.8333, 0.6667, 0.5529], ["N", 0.8333, 0.1667, 0.5529], ["Ga", 0.0, 0.5, 0.5093], ["Ga", 0.1667, 0.8333, 0.5093], ["Ga", 0.0, 0.0, 0.5093], ["Ga", 0.1667, 0.3333, 0.5093], ["Ga", 0.3333, 0.6667, 0.5093], ["Ga", 0.3333, 0.1667, 0.5093], ["Ga", 0.5, 0.5, 0.5093], ["Ga", 0.6667, 0.8333, 0.5093], ["Ga", 0.5, 0.0, 0.5093], ["Ga", 0.6667, 0.3333, 0.5093], ["Ga", 0.8333, 0.6667, 0.5093], ["Ga", 0.8333, 0.1667, 0.5093], ["N", 0.1667, 0.6667, 0.4951], ["N", 0.3333, 1.0, 0.4951], ["N", 0.1667, 0.1667, 0.4951], ["N", 0.3333, 0.5, 0.4951], ["N", 0.5, 0.8333, 0.4951], ["N", 0.5, 0.3333, 0.4951], ["N", 0.6667, 0.6667, 0.4951], ["N", 0.8333, 1.0, 0.4951], ["N", 0.6667, 0.1667, 0.4951], ["N", 0.8333, 0.5, 0.4951], ["N", 0.0, 0.8333, 0.4951], ["N", 1.0, 0.3333, 0.4951], ["Ga", 0.1667, 0.6667, 0.4515], ["Ga", 0.3333, 1.0, 0.4515], ["Ga", 0.1667, 0.1667, 0.4515], ["Ga", 0.3333, 0.5, 0.4515], ["Ga", 0.5, 0.8333, 0.4515], ["Ga", 0.5, 0.3333, 0.4515], ["Ga", 0.6667, 0.6667, 0.4515], ["Ga", 0.8333, 1.0, 0.4515], ["Ga", 0.6667, 0.1667, 0.4515], ["Ga", 0.8333, 0.5, 0.4515], ["Ga", 0.0, 0.8333, 0.4515], ["Ga", 1.0, 0.3333, 0.4515], ["N", 0.0, 0.5, 0.4372], ["N", 0.1667, 0.8333, 0.4372], ["N", 0.0, 0.0, 0.4372], ["N", 0.1667, 0.3333, 0.4372], ["N", 0.3333, 0.6667, 0.4372], ["N", 0.3333, 0.1667, 0.4372], ["N", 0.5, 0.5, 0.4372], ["N", 0.6667, 0.8333, 0.4372], ["N", 0.5, 0.0, 0.4372], ["N", 0.6667, 0.3333, 0.4372], ["N", 0.8333, 0.6667, 0.4372], ["N", 0.8333, 0.1667, 0.4372], ["Ga", 0.0, 0.5, 0.3936], ["Ga", 0.1667, 0.8333, 0.3936], ["Ga", 0.0, 0.0, 0.3936], ["Ga", 0.1667, 0.3333, 0.3936], ["Ga", 0.3333, 0.6667, 0.3936], ["Ga", 0.3333, 0.1667, 0.3936], ["Ga", 0.5, 0.5, 0.3936], ["Ga", 0.6667, 0.8333, 0.3936], ["Ga", 0.5, 0.0, 0.3936], ["Ga", 0.6667, 0.3333, 0.3936], ["Ga", 0.8333, 0.6667, 0.3936], ["Ga", 0.8333, 0.1667, 0.3936], ["N", 0.1667, 0.6667, 0.3794], ["N", 0.3333, 1.0, 0.3794], ["N", 0.1667, 0.1667, 0.3794], ["N", 0.3333, 0.5, 0.3794], ["N", 0.5, 0.8333, 0.3794], ["N", 0.5, 0.3333, 0.3794], ["N", 0.6667, 0.6667, 0.3794], ["N", 0.8333, 1.0, 0.3794], ["N", 0.6667, 0.1667, 0.3794], ["N", 0.8333, 0.5, 0.3794], ["N", 0.0, 0.8333, 0.3794], ["N", 1.0, 0.3333, 0.3794], ["H", 0.3333, 1.0, 0.3566], ["H", 0.1667, 0.1667, 0.3566], ["H", 0.3333, 0.5, 0.3566], ["H", 0.5, 0.8333, 0.3566], ["H", 0.6667, 0.6667, 0.3566], ["H", 0.6667, 0.1667, 0.3566], ["H", 0.8333, 0.5, 0.3566], ["H", 0.0, 0.8333, 0.3566], ["H", 1.0, 0.3333, 0.3566], ["Ga", 0.0021, 0.4914, 0.9976], ["Ga", 0.1739, 0.8328, 0.9977], ["Ga", 0.0017, 0.9927, 0.9994], ["Ga", 0.1711, 0.3312, 0.0007], ["Ga", 0.3397, 0.6637, 0.0002], ["Ga", 0.3402, 0.1581, 0.0013], ["Ga", 0.4978, 0.4923, 0.0008], ["Ga", 0.6743, 0.8244, 0.0002], ["Ga", 0.5095, 0.9905, 0.999], ["Ga", 0.6696, 0.3321, 0.0031], ["Ga", 0.8414, 0.6602, 0.0039], ["Ga", 0.8372, 0.1637, 0.9987], ["N", 0.1691, 0.6617, 0.0116], ["N", 0.3426, 0.9926, 0.0144], ["N", 0.1706, 0.1611, 0.0126], ["N", 0.3356, 0.4971, 0.0152], ["N", 0.507, 0.8262, 0.0147], ["N", 0.4999, 0.3286, 0.0156], ["N", 0.6687, 0.6562, 0.0147], ["N", 0.8359, 0.9965, 0.0135], ["N", 0.6695, 0.1624, 0.0133], ["N", 0.8409, 0.4938, 0.016], ["N", 0.0084, 0.8319, 0.015], ["N", 0.0019, 0.3274, 0.0141], ["Ga", 0.1664, 0.6659, 0.0566], ["Ga", 0.3344, 0.9983, 0.0577], ["Ga", 0.1669, 0.1659, 0.0573], ["Ga", 0.3338, 0.5001, 0.0583], ["Ga", 0.5008, 0.8325, 0.0579], ["Ga", 0.4997, 0.3331, 0.0586], ["Ga", 0.6664, 0.6652, 0.0582], ["Ga", 0.8337, 0.9999, 0.0574], ["Ga", 0.6666, 0.1652, 0.0576], ["Ga", 0.8351, 0.4992, 0.0587], ["Ga", 0.0022, 0.8341, 0.0581], ["Ga", 0.9998, 0.3329, 0.0575], ["N", 0.0, 0.5, 0.0721], ["N", 0.1667, 0.8333, 0.0721], ["N", 0.0, 0.0, 0.0721], ["N", 0.1667, 0.3333, 0.0721], ["N", 0.3333, 0.6667, 0.0721], ["N", 0.3333, 0.1667, 0.0721], ["N", 0.5, 0.5, 0.0721], ["N", 0.6667, 0.8333, 0.0721], ["N", 0.5, 0.0, 0.0721], ["N", 0.6667, 0.3333, 0.0721], ["N", 0.8333, 0.6667, 0.0721], ["N", 0.8333, 0.1667, 0.0721], ["Ga", 0.0, 0.5, 0.1157], ["Ga", 0.1667, 0.8333, 0.1157], ["Ga", 0.0, 0.0, 0.1157], ["Ga", 0.1667, 0.3333, 0.1157], ["Ga", 0.3333, 0.6667, 0.1157], ["Ga", 0.3333, 0.1667, 0.1157], ["Ga", 0.5, 0.5, 0.1157], ["Ga", 0.6667, 0.8333, 0.1157], ["Ga", 0.5, 0.0, 0.1157], ["Ga", 0.6667, 0.3333, 0.1157], ["Ga", 0.8333, 0.6667, 0.1157], ["Ga", 0.8333, 0.1667, 0.1157], ["N", 0.1667, 0.6667, 0.13], ["N", 0.3333, 1.0, 0.13], ["N", 0.1667, 0.1667, 0.13], ["N", 0.3333, 0.5, 0.13], ["N", 0.5, 0.8333, 0.13], ["N", 0.5, 0.3333, 0.13], ["N", 0.6667, 0.6667, 0.13], ["N", 0.8333, 1.0, 0.13], ["N", 0.6667, 0.1667, 0.13], ["N", 0.8333, 0.5, 0.13], ["N", 0.0, 0.8333, 0.13], ["N", 1.0, 0.3333, 0.13], ["Ga", 0.1667, 0.6667, 0.1736], ["Ga", 0.3333, 1.0, 0.1736], ["Ga", 0.1667, 0.1667, 0.1736], ["Ga", 0.3333, 0.5, 0.1736], ["Ga", 0.5, 0.8333, 0.1736], ["Ga", 0.5, 0.3333, 0.1736], ["Ga", 0.6667, 0.6667, 0.1736], ["Ga", 0.8333, 1.0, 0.1736], ["Ga", 0.6667, 0.1667, 0.1736], ["Ga", 0.8333, 0.5, 0.1736], ["Ga", 0.0, 0.8333, 0.1736], ["Ga", 1.0, 0.3333, 0.1736], ["N", 0.0, 0.5, 0.1878], ["N", 0.1667, 0.8333, 0.1878], ["N", 0.0, 0.0, 0.1878], ["N", 0.1667, 0.3333, 0.1878], ["N", 0.3333, 0.6667, 0.1878], ["N", 0.3333, 0.1667, 0.1878], ["N", 0.5, 0.5, 0.1878], ["N", 0.6667, 0.8333, 0.1878], ["N", 0.5, 0.0, 0.1878], ["N", 0.6667, 0.3333, 0.1878], ["N", 0.8333, 0.6667, 0.1878], ["N", 0.8333, 0.1667, 0.1878], ["Ga", 0.0, 0.5, 0.2314], ["Ga", 0.1667, 0.8333, 0.2314], ["Ga", 0.0, 0.0, 0.2314], ["Ga", 0.1667, 0.3333, 0.2314], ["Ga", 0.3333, 0.6667, 0.2314], ["Ga", 0.3333, 0.1667, 0.2314], ["Ga", 0.5, 0.5, 0.2314], ["Ga", 0.6667, 0.8333, 0.2314], ["Ga", 0.5, 0.0, 0.2314], ["Ga", 0.6667, 0.3333, 0.2314], ["Ga", 0.8333, 0.6667, 0.2314], ["Ga", 0.8333, 0.1667, 0.2314], ["N", 0.1667, 0.6667, 0.2457], ["N", 0.3333, 1.0, 0.2457], ["N", 0.1667, 0.1667, 0.2457], ["N", 0.3333, 0.5, 0.2457], ["N", 0.5, 0.8333, 0.2457], ["N", 0.5, 0.3333, 0.2457], ["N", 0.6667, 0.6667, 0.2457], ["N", 0.8333, 1.0, 0.2457], ["N", 0.6667, 0.1667, 0.2457], ["N", 0.8333, 0.5, 0.2457], ["N", 0.0, 0.8333, 0.2457], ["N", 1.0, 0.3333, 0.2457], ["H", 0.3333, 1.0, 0.2684], ["H", 0.1667, 0.1667, 0.2684], ["H", 0.3333, 0.5, 0.2684], ["H", 0.5, 0.8333, 0.2684], ["H", 0.6667, 0.6667, 0.2684], ["H", 0.6667, 0.1667, 0.2684], ["H", 0.8333, 0.5, 0.2684], ["H", 0.0, 0.8333, 0.2684], ["H", 1.0, 0.3333, 0.2684], ["O", 0.1258, 0.2497, 0.7643], ["O", 0.3795, 0.5743, 0.8624], ["Al", 0.888, 0.7991, 0.8669], ["Al", 0.3053, 0.1178, 0.7429], ["O", 0.5488, 0.311, 0.8063], ["O", 0.2424, 0.536, 0.7543], ["Al", 0.2361, 0.0005, 0.8485], ["O", 0.6938, 0.7566, 0.8706], ["O", 0.8977, 0.9939, 0.8615], ["O", 0.9656, 0.4598, 0.9565], ["O", 0.1724, 0.369, 0.9607], ["O", 0.9899, 0.3684, 0.7165], ["Al", 0.7005, 0.926, 0.8698], ["Al", 0.5497, 0.4147, 0.7749], ["O", 0.6663, 0.2016, 0.9159], ["O", 0.3778, 0.2873, 0.759], ["O", 0.7891, 0.1362, 0.8637], ["O", 0.1135, 0.3096, 0.8617], ["Ge", 0.8106, 0.7597, 0.7886], ["O", 0.6623, 0.7807, 0.7985], ["Al", 0.5352, 0.6016, 0.8771], ["Ge", 0.4915, 0.6928, 0.7865], ["O", 0.3907, 0.7601, 0.6633], ["O", 0.7693, 0.2476, 0.8091], ["Al", 0.0249, 0.3309, 0.9343], ["O", 0.9614, 0.3433, 0.899], ["Al", 0.5192, 0.1757, 0.8909], ["O", 0.5071, 0.5084, 0.6646], ["O", 0.4115, 0.0048, 0.9087], ["O", 0.8475, 0.1769, 0.9567], ["Ge", 0.9799, 0.2895, 0.6821], ["O", 0.9674, 0.4551, 0.8504], ["Al", 0.7206, 0.4809, 0.8778], ["Al", 0.9654, 0.9988, 0.8207], ["O", 0.6701, 0.9359, 0.9118], ["O", 0.6798, 0.3701, 0.7576], ["O", 0.4542, 0.0207, 0.665], ["O", 0.3034, 0.1713, 0.6666], ["O", 0.4286, 0.1283, 0.7181], ["Al", 0.8291, 0.4939, 0.945], ["O", 0.5258, 0.8726, 0.857], ["O", 0.1466, 0.0576, 0.7209], ["Al", 0.3258, 0.7007, 0.7352], ["O", 0.1957, 0.0567, 0.9153], ["O", 0.9075, 0.8453, 0.9084], ["O", 0.4133, 0.8726, 0.7138], ["O", 0.1865, 0.9668, 0.7665], ["Al", 0.1702, 0.2536, 0.8311], ["Ge", 0.0065, 0.5317, 0.7106], ["O", 0.6056, 0.5198, 0.7168], ["O", 0.3906, 0.6689, 0.9596], ["O", 0.2996, 0.3829, 0.7141], ["O", 0.8658, 0.6573, 0.9633], ["O", 0.2038, 0.475, 0.9134], ["O", 0.6677, 0.374, 0.9635], ["O", 0.8913, 0.8143, 0.8242], ["O", 0.4563, 0.5252, 0.772], ["O", 0.9917, 0.1691, 0.8143], ["Al", 0.7028, 0.5077, 0.6869], ["O", 0.0879, 0.8416, 0.8613], ["O", 0.4451, 0.4415, 0.9593], ["O", 0.3417, 0.3516, 0.8234], ["O", 0.0774, 0.6816, 0.8069], ["Ge", 0.2975, 0.8329, 0.6823], ["O", 0.0456, 0.4126, 0.7956], ["O", 0.7165, 0.576, 0.7825], ["O", 0.6658, 0.9779, 0.7161], ["O", 0.8636, 0.8919, 0.7198], ["Ge", 0.9762, 0.2475, 0.7812], ["Ge", 0.6915, 0.0833, 0.934], ["Ge", 0.2845, 0.3926, 0.7544], ["O", 0.1286, 0.2885, 0.6637], ["O", 0.3063, 0.9386, 0.8204], ["Al", 0.1147, 0.463, 0.8762], ["O", 0.8482, 0.5393, 0.7094], ["Ge", 0.8082, 0.2921, 0.8463], ["O", 0.6752, 0.3099, 0.8646], ["O", 0.6836, 0.8429, 0.6671], ["O", 0.0077, 0.473, 0.6674], ["O", 0.456, 0.6692, 0.7096], ["O", 0.928, 0.9515, 0.7788], ["O", 0.8638, 0.6221, 0.8601], ["O", 0.214, 0.8611, 0.9579], ["O", 0.1596, 0.835, 0.6653], ["O", 0.6201, 0.334, 0.6686], ["O", 0.804, 0.6757, 0.6667], ["Al", 0.5073, 0.3273, 0.9449], ["O", 0.7683, 0.5322, 0.9139], ["Al", 0.0294, 0.0167, 0.9227], ["Ge", 0.3734, 0.7173, 0.849], ["O", 0.4954, 0.304, 0.9082], ["Al", 0.4578, 0.1725, 0.6818], ["Al", 0.0363, 0.6607, 0.8475], ["O", 0.5665, 0.9563, 0.9601], ["Al", 0.84, 0.7807, 0.9438], ["O", 0.1957, 0.652, 0.8622], ["Al", 0.9571, 0.1821, 0.8798], ["Al", 0.5492, 0.8363, 0.6912], ["Al", 0.638, 0.2383, 0.7858], ["Al", 0.8236, 0.5481, 0.7525], ["O", 0.9738, 0.9501, 0.9596], ["O", 0.5675, 0.4726, 0.8624], ["O", 0.3991, 0.1518, 0.8593], ["O", 0.143, 0.0789, 0.8329], ["Al", 0.5462, 0.9746, 0.7438], ["O", 0.3888, 0.1566, 0.9613], ["O", 0.8213, 0.189, 0.6635], ["Ge", 0.459, 0.5162, 0.7011], ["O", 0.9796, 0.1469, 0.7031], ["O", 0.1852, 0.6715, 0.7068], ["Ge", 0.2974, 0.0062, 0.9344], ["Ge", 0.3378, 0.508, 0.9388], ["Al", 0.842, 0.0432, 0.7274], ["Al", 0.0146, 0.9244, 0.7467], ["O", 0.3592, 0.6824, 0.8098], ["O", 0.8371, 0.1364, 0.7586], ["Al", 0.5561, 0.7903, 0.938], ["O", 0.533, 0.0769, 0.7697], ["O", 0.9846, 0.5441, 0.7515], ["Al", 0.4643, 0.317, 0.8393], ["O", 0.4897, 0.7994, 0.7578], ["O", 0.2396, 0.7524, 0.7638], ["O", 0.6901, 0.7851, 0.9593], ["O", 0.004, 0.1559, 0.9159], ["O", 0.9194, 0.7423, 0.7573], ["Al", 0.1271, 0.1337, 0.6864], ["Ge", 0.2085, 0.8489, 0.7904], ["Al", 0.1157, 0.5728, 0.7782], ["O", 0.9958, 0.98, 0.6641], ["O", 0.4977, 0.6284, 0.9159], ["Al", 0.841, 0.8449, 0.6816]]}, "structure_after_r2scan": {"lattice_angstrom": [[9.567, 5.524, 0.0], [-9.567, 5.524, 0.0], [0.0, 0.0, 44.888]], "sites_fractional": [["Ga", 0.0006, 0.5018, 0.6271], ["Ga", 0.1627, 0.8381, 0.6242], ["Ga", 0.9985, 0.0029, 0.6234], ["Ga", 0.1618, 0.3344, 0.6237], ["Ga", 0.3382, 0.6803, 0.6249], ["Ga", 0.3242, 0.1691, 0.6251], ["Ga", 0.4958, 0.5031, 0.6246], ["Ga", 0.6668, 0.8386, 0.6249], ["Ga", 0.4935, 0.0066, 0.6249], ["Ga", 0.6604, 0.335, 0.6269], ["Ga", 0.8291, 0.6711, 0.6252], ["Ga", 0.8302, 0.172, 0.6243], ["N", 0.1661, 0.6703, 0.6116], ["N", 0.3273, 0.0043, 0.6098], ["N", 0.1626, 0.1691, 0.6094], ["N", 0.33, 0.5068, 0.612], ["N", 0.5047, 0.8444, 0.6101], ["N", 0.495, 0.3352, 0.611], ["N", 0.6631, 0.6703, 0.6104], ["N", 0.832, 0.0044, 0.6106], ["N", 0.6614, 0.1714, 0.6111], ["N", 0.8307, 0.5023, 0.6133], ["N", 0.9952, 0.8333, 0.6102], ["N", 0.9982, 0.3381, 0.6097], ["Ga", 0.1662, 0.6665, 0.5678], ["Ga", 0.3326, 0.0007, 0.567], ["Ga", 0.1666, 0.1668, 0.5666], ["Ga", 0.3329, 0.501, 0.5676], ["Ga", 0.5013, 0.8352, 0.567], ["Ga", 0.4994, 0.3331, 0.5676], ["Ga", 0.6664, 0.6673, 0.5672], ["Ga", 0.833, 0.0006, 0.5672], ["Ga", 0.6656, 0.1673, 0.5676], ["Ga", 0.833, 0.4998, 0.5684], ["Ga", 0.9994, 0.8329, 0.567], ["Ga", 0.9998, 0.3341, 0.5671], ["N", 0.0, 0.5, 0.5529], ["N", 0.1667, 0.8333, 0.5529], ["N", 0.0, 0.0, 0.5529], ["N", 0.1667, 0.3333, 0.5529], ["N", 0.3333, 0.6667, 0.5529], ["N", 0.3333, 0.1667, 0.5529], ["N", 0.5, 0.5, 0.5529], ["N", 0.6667, 0.8333, 0.5529], ["N", 0.5, 0.0, 0.5529], ["N", 0.6667, 0.3333, 0.5529], ["N", 0.8333, 0.6667, 0.5529], ["N", 0.8333, 0.1667, 0.5529], ["Ga", 0.0, 0.5, 0.5093], ["Ga", 0.1667, 0.8333, 0.5093], ["Ga", 0.0, 0.0, 0.5093], ["Ga", 0.1667, 0.3333, 0.5093], ["Ga", 0.3333, 0.6667, 0.5093], ["Ga", 0.3333, 0.1667, 0.5093], ["Ga", 0.5, 0.5, 0.5093], ["Ga", 0.6667, 0.8333, 0.5093], ["Ga", 0.5, 0.0, 0.5093], ["Ga", 0.6667, 0.3333, 0.5093], ["Ga", 0.8333, 0.6667, 0.5093], ["Ga", 0.8333, 0.1667, 0.5093], ["N", 0.1667, 0.6667, 0.4951], ["N", 0.3333, 1.0, 0.4951], ["N", 0.1667, 0.1667, 0.4951], ["N", 0.3333, 0.5, 0.4951], ["N", 0.5, 0.8333, 0.4951], ["N", 0.5, 0.3333, 0.4951], ["N", 0.6667, 0.6667, 0.4951], ["N", 0.8333, 1.0, 0.4951], ["N", 0.6667, 0.1667, 0.4951], ["N", 0.8333, 0.5, 0.4951], ["N", 0.0, 0.8333, 0.4951], ["N", 1.0, 0.3333, 0.4951], ["Ga", 0.1667, 0.6667, 0.4515], ["Ga", 0.3333, 1.0, 0.4515], ["Ga", 0.1667, 0.1667, 0.4515], ["Ga", 0.3333, 0.5, 0.4515], ["Ga", 0.5, 0.8333, 0.4515], ["Ga", 0.5, 0.3333, 0.4515], ["Ga", 0.6667, 0.6667, 0.4515], ["Ga", 0.8333, 1.0, 0.4515], ["Ga", 0.6667, 0.1667, 0.4515], ["Ga", 0.8333, 0.5, 0.4515], ["Ga", 0.0, 0.8333, 0.4515], ["Ga", 1.0, 0.3333, 0.4515], ["N", 0.0, 0.5, 0.4372], ["N", 0.1667, 0.8333, 0.4372], ["N", 0.0, 0.0, 0.4372], ["N", 0.1667, 0.3333, 0.4372], ["N", 0.3333, 0.6667, 0.4372], ["N", 0.3333, 0.1667, 0.4372], ["N", 0.5, 0.5, 0.4372], ["N", 0.6667, 0.8333, 0.4372], ["N", 0.5, 0.0, 0.4372], ["N", 0.6667, 0.3333, 0.4372], ["N", 0.8333, 0.6667, 0.4372], ["N", 0.8333, 0.1667, 0.4372], ["Ga", 0.0, 0.5, 0.3936], ["Ga", 0.1667, 0.8333, 0.3936], ["Ga", 0.0, 0.0, 0.3936], ["Ga", 0.1667, 0.3333, 0.3936], ["Ga", 0.3333, 0.6667, 0.3936], ["Ga", 0.3333, 0.1667, 0.3936], ["Ga", 0.5, 0.5, 0.3936], ["Ga", 0.6667, 0.8333, 0.3936], ["Ga", 0.5, 0.0, 0.3936], ["Ga", 0.6667, 0.3333, 0.3936], ["Ga", 0.8333, 0.6667, 0.3936], ["Ga", 0.8333, 0.1667, 0.3936], ["N", 0.1667, 0.6667, 0.3794], ["N", 0.3333, 1.0, 0.3794], ["N", 0.1667, 0.1667, 0.3794], ["N", 0.3333, 0.5, 0.3794], ["N", 0.5, 0.8333, 0.3794], ["N", 0.5, 0.3333, 0.3794], ["N", 0.6667, 0.6667, 0.3794], ["N", 0.8333, 1.0, 0.3794], ["N", 0.6667, 0.1667, 0.3794], ["N", 0.8333, 0.5, 0.3794], ["N", 0.0, 0.8333, 0.3794], ["N", 1.0, 0.3333, 0.3794], ["H", 0.3333, 1.0, 0.3566], ["H", 0.1667, 0.1667, 0.3566], ["H", 0.3333, 0.5, 0.3566], ["H", 0.5, 0.8333, 0.3566], ["H", 0.6667, 0.6667, 0.3566], ["H", 0.6667, 0.1667, 0.3566], ["H", 0.8333, 0.5, 0.3566], ["H", 0.0, 0.8333, 0.3566], ["H", 1.0, 0.3333, 0.3566], ["Ga", 0.0002, 0.4922, 0.9976], ["Ga", 0.1725, 0.834, 0.9976], ["Ga", 0.0002, 0.9933, 0.9995], ["Ga", 0.1697, 0.3323, 0.0005], ["Ga", 0.3385, 0.6647, 0.0002], ["Ga", 0.339, 0.1589, 0.0012], ["Ga", 0.4962, 0.4932, 0.0007], ["Ga", 0.6724, 0.8253, 0.0], ["Ga", 0.5077, 0.9913, 0.999], ["Ga", 0.668, 0.3332, 0.0029], ["Ga", 0.8402, 0.6614, 0.0037], ["Ga", 0.8352, 0.1641, 0.9987], ["N", 0.168, 0.6626, 0.0117], ["N", 0.3415, 0.9936, 0.0144], ["N", 0.1695, 0.1622, 0.0125], ["N", 0.3344, 0.4979, 0.0153], ["N", 0.5059, 0.8271, 0.0148], ["N", 0.4986, 0.3297, 0.0157], ["N", 0.6675, 0.6573, 0.0147], ["N", 0.8344, 0.9971, 0.0136], ["N", 0.6681, 0.1634, 0.0133], ["N", 0.8395, 0.4948, 0.0159], ["N", 0.0074, 0.8327, 0.0151], ["N", 0.0004, 0.3281, 0.0141], ["Ga", 0.1663, 0.6661, 0.0565], ["Ga", 0.3344, 0.9984, 0.0576], ["Ga", 0.1669, 0.166, 0.0572], ["Ga", 0.3335, 0.5001, 0.0582], ["Ga", 0.5007, 0.8327, 0.0579], ["Ga", 0.4996, 0.3333, 0.0585], ["Ga", 0.6661, 0.6653, 0.0581], ["Ga", 0.8334, 1.0, 0.0573], ["Ga", 0.6666, 0.1655, 0.0574], ["Ga", 0.8349, 0.4993, 0.0586], ["Ga", 0.0022, 0.8342, 0.058], ["Ga", 0.9996, 0.333, 0.0574], ["N", 0.0, 0.5, 0.0721], ["N", 0.1667, 0.8333, 0.0721], ["N", 0.0, 0.0, 0.0721], ["N", 0.1667, 0.3333, 0.0721], ["N", 0.3333, 0.6667, 0.0721], ["N", 0.3333, 0.1667, 0.0721], ["N", 0.5, 0.5, 0.0721], ["N", 0.6667, 0.8333, 0.0721], ["N", 0.5, 0.0, 0.0721], ["N", 0.6667, 0.3333, 0.0721], ["N", 0.8333, 0.6667, 0.0721], ["N", 0.8333, 0.1667, 0.0721], ["Ga", 0.0, 0.5, 0.1157], ["Ga", 0.1667, 0.8333, 0.1157], ["Ga", 0.0, 0.0, 0.1157], ["Ga", 0.1667, 0.3333, 0.1157], ["Ga", 0.3333, 0.6667, 0.1157], ["Ga", 0.3333, 0.1667, 0.1157], ["Ga", 0.5, 0.5, 0.1157], ["Ga", 0.6667, 0.8333, 0.1157], ["Ga", 0.5, 0.0, 0.1157], ["Ga", 0.6667, 0.3333, 0.1157], ["Ga", 0.8333, 0.6667, 0.1157], ["Ga", 0.8333, 0.1667, 0.1157], ["N", 0.1667, 0.6667, 0.13], ["N", 0.3333, 1.0, 0.13], ["N", 0.1667, 0.1667, 0.13], ["N", 0.3333, 0.5, 0.13], ["N", 0.5, 0.8333, 0.13], ["N", 0.5, 0.3333, 0.13], ["N", 0.6667, 0.6667, 0.13], ["N", 0.8333, 1.0, 0.13], ["N", 0.6667, 0.1667, 0.13], ["N", 0.8333, 0.5, 0.13], ["N", 0.0, 0.8333, 0.13], ["N", 1.0, 0.3333, 0.13], ["Ga", 0.1667, 0.6667, 0.1736], ["Ga", 0.3333, 1.0, 0.1736], ["Ga", 0.1667, 0.1667, 0.1736], ["Ga", 0.3333, 0.5, 0.1736], ["Ga", 0.5, 0.8333, 0.1736], ["Ga", 0.5, 0.3333, 0.1736], ["Ga", 0.6667, 0.6667, 0.1736], ["Ga", 0.8333, 1.0, 0.1736], ["Ga", 0.6667, 0.1667, 0.1736], ["Ga", 0.8333, 0.5, 0.1736], ["Ga", 0.0, 0.8333, 0.1736], ["Ga", 1.0, 0.3333, 0.1736], ["N", 0.0, 0.5, 0.1878], ["N", 0.1667, 0.8333, 0.1878], ["N", 0.0, 0.0, 0.1878], ["N", 0.1667, 0.3333, 0.1878], ["N", 0.3333, 0.6667, 0.1878], ["N", 0.3333, 0.1667, 0.1878], ["N", 0.5, 0.5, 0.1878], ["N", 0.6667, 0.8333, 0.1878], ["N", 0.5, 0.0, 0.1878], ["N", 0.6667, 0.3333, 0.1878], ["N", 0.8333, 0.6667, 0.1878], ["N", 0.8333, 0.1667, 0.1878], ["Ga", 0.0, 0.5, 0.2314], ["Ga", 0.1667, 0.8333, 0.2314], ["Ga", 0.0, 0.0, 0.2314], ["Ga", 0.1667, 0.3333, 0.2314], ["Ga", 0.3333, 0.6667, 0.2314], ["Ga", 0.3333, 0.1667, 0.2314], ["Ga", 0.5, 0.5, 0.2314], ["Ga", 0.6667, 0.8333, 0.2314], ["Ga", 0.5, 0.0, 0.2314], ["Ga", 0.6667, 0.3333, 0.2314], ["Ga", 0.8333, 0.6667, 0.2314], ["Ga", 0.8333, 0.1667, 0.2314], ["N", 0.1667, 0.6667, 0.2457], ["N", 0.3333, 1.0, 0.2457], ["N", 0.1667, 0.1667, 0.2457], ["N", 0.3333, 0.5, 0.2457], ["N", 0.5, 0.8333, 0.2457], ["N", 0.5, 0.3333, 0.2457], ["N", 0.6667, 0.6667, 0.2457], ["N", 0.8333, 1.0, 0.2457], ["N", 0.6667, 0.1667, 0.2457], ["N", 0.8333, 0.5, 0.2457], ["N", 0.0, 0.8333, 0.2457], ["N", 1.0, 0.3333, 0.2457], ["H", 0.3333, 1.0, 0.2684], ["H", 0.1667, 0.1667, 0.2684], ["H", 0.3333, 0.5, 0.2684], ["H", 0.5, 0.8333, 0.2684], ["H", 0.6667, 0.6667, 0.2684], ["H", 0.6667, 0.1667, 0.2684], ["H", 0.8333, 0.5, 0.2684], ["H", 0.0, 0.8333, 0.2684], ["H", 1.0, 0.3333, 0.2684], ["O", 0.1306, 0.2583, 0.7644], ["O", 0.3812, 0.5809, 0.8623], ["Al", 0.8888, 0.8066, 0.8668], ["Al", 0.3095, 0.1261, 0.7433], ["O", 0.5497, 0.3188, 0.8066], ["O", 0.2463, 0.5445, 0.7546], ["Al", 0.2368, 0.0079, 0.8483], ["O", 0.6938, 0.763, 0.8707], ["O", 0.8979, 0.0, 0.8616], ["O", 0.9619, 0.4615, 0.9566], ["O", 0.1697, 0.3721, 0.9607], ["O", 0.9966, 0.3761, 0.7169], ["Al", 0.6996, 0.9315, 0.8697], ["Al", 0.5541, 0.4238, 0.7751], ["O", 0.6603, 0.2055, 0.9169], ["O", 0.3831, 0.2967, 0.7589], ["O", 0.7865, 0.14, 0.8643], ["O", 0.1115, 0.3145, 0.8622], ["Ge", 0.8142, 0.7683, 0.7884], ["O", 0.6664, 0.7901, 0.7989], ["Al", 0.5359, 0.6076, 0.877], ["Ge", 0.4954, 0.7019, 0.7871], ["O", 0.3928, 0.7644, 0.6634], ["O", 0.7674, 0.2545, 0.81], ["Al", 0.0223, 0.3346, 0.9344], ["O", 0.9568, 0.3465, 0.8994], ["Al", 0.5158, 0.1824, 0.8909], ["O", 0.5113, 0.5153, 0.6649], ["O", 0.4065, 0.0093, 0.908], ["O", 0.8431, 0.179, 0.9569], ["Ge", 0.9858, 0.2962, 0.6826], ["O", 0.9656, 0.4607, 0.8511], ["Al", 0.7221, 0.4886, 0.8774], ["Al", 0.9663, 0.0065, 0.8204], ["O", 0.6676, 0.9396, 0.9119], ["O", 0.684, 0.3777, 0.7581], ["O", 0.4578, 0.026, 0.6651], ["O", 0.3063, 0.1747, 0.6667], ["O", 0.4312, 0.1341, 0.7183], ["Al", 0.8261, 0.4965, 0.9448], ["O", 0.5248, 0.8787, 0.8573], ["O", 0.151, 0.0639, 0.7211], ["Al", 0.3302, 0.709, 0.7358], ["O", 0.193, 0.0642, 0.9163], ["O", 0.9062, 0.8494, 0.9084], ["O", 0.4183, 0.8798, 0.7139], ["O", 0.191, 0.976, 0.7671], ["Al", 0.17, 0.2608, 0.8314], ["Ge", 0.0108, 0.5383, 0.7111], ["O", 0.6104, 0.5273, 0.717], ["O", 0.3885, 0.6713, 0.9598], ["O", 0.3034, 0.3919, 0.7143], ["O", 0.864, 0.6597, 0.9632], ["O", 0.2002, 0.4802, 0.9136], ["O", 0.6651, 0.3789, 0.9636], ["O", 0.8939, 0.8224, 0.8241], ["O", 0.4609, 0.5349, 0.7724], ["O", 0.9924, 0.1767, 0.8143], ["Al", 0.7064, 0.5129, 0.6872], ["O", 0.0899, 0.8497, 0.8616], ["O", 0.4426, 0.4444, 0.9594], ["O", 0.3406, 0.3595, 0.8234], ["O", 0.0809, 0.6896, 0.8073], ["Ge", 0.3011, 0.8382, 0.6827], ["O", 0.048, 0.4202, 0.7959], ["O", 0.7199, 0.5847, 0.7823], ["O", 0.6704, 0.9844, 0.7165], ["O", 0.8671, 0.8979, 0.72], ["Ge", 0.9815, 0.2561, 0.7809], ["Ge", 0.6875, 0.0861, 0.934], ["Ge", 0.2896, 0.4019, 0.7547], ["O", 0.1326, 0.2925, 0.6639], ["O", 0.3089, 0.945, 0.821], ["Al", 0.1098, 0.4673, 0.8765], ["O", 0.8517, 0.5437, 0.7095], ["Ge", 0.8068, 0.297, 0.847], ["O", 0.6751, 0.3158, 0.8656], ["O", 0.6867, 0.848, 0.6673], ["O", 0.0148, 0.4791, 0.6675], ["O", 0.4613, 0.6772, 0.71], ["O", 0.9314, 0.96, 0.7786], ["O", 0.8655, 0.63, 0.8603], ["O", 0.2107, 0.8649, 0.9578], ["O", 0.1634, 0.8397, 0.6653], ["O", 0.6232, 0.3391, 0.6688], ["O", 0.8077, 0.6808, 0.6669], ["Al", 0.5044, 0.3304, 0.9449], ["O", 0.7669, 0.5372, 0.9138], ["Al", 0.0252, 0.0202, 0.9229], ["Ge", 0.3727, 0.7229, 0.8492], ["O", 0.4896, 0.3086, 0.9083], ["Al", 0.4615, 0.1776, 0.6821], ["Al", 0.0379, 0.669, 0.8477], ["O", 0.5624, 0.9583, 0.9601], ["Al", 0.8373, 0.782, 0.9435], ["O", 0.1951, 0.6575, 0.8625], ["Al", 0.955, 0.1857, 0.88], ["Al", 0.5535, 0.8431, 0.6916], ["Al", 0.6387, 0.2451, 0.7862], ["Al", 0.8279, 0.5553, 0.7528], ["O", 0.9696, 0.9513, 0.9597], ["O", 0.5686, 0.4793, 0.8622], ["O", 0.3981, 0.1602, 0.8592], ["O", 0.1436, 0.0862, 0.8329], ["Al", 0.5513, 0.9827, 0.7443], ["O", 0.3879, 0.1596, 0.9614], ["O", 0.8267, 0.1958, 0.6639], ["Ge", 0.4636, 0.524, 0.7015], ["O", 0.9842, 0.1533, 0.7036], ["O", 0.1891, 0.68, 0.7074], ["Ge", 0.2943, 0.0098, 0.9342], ["Ge", 0.3353, 0.5112, 0.9385], ["Al", 0.8465, 0.0497, 0.7278], ["Al", 0.0195, 0.9315, 0.747], ["O", 0.361, 0.6898, 0.81], ["O", 0.841, 0.1448, 0.7586], ["Al", 0.5542, 0.7933, 0.9379], ["O", 0.535, 0.0837, 0.77], ["O", 0.9893, 0.5521, 0.7517], ["Al", 0.4627, 0.3246, 0.8391], ["O", 0.4938, 0.808, 0.7582], ["O", 0.2433, 0.761, 0.7642], ["O", 0.6879, 0.7874, 0.9593], ["O", 0.9997, 0.1594, 0.9164], ["O", 0.9245, 0.7497, 0.7574], ["Al", 0.1302, 0.1381, 0.6867], ["Ge", 0.212, 0.8569, 0.7908], ["Al", 0.1197, 0.5808, 0.7786], ["O", 0.9984, 0.9843, 0.6643], ["O", 0.4955, 0.6318, 0.9159], ["Al", 0.8438, 0.8497, 0.682]]}, "definitions": "The barrier for holes is the channel's valence edge less the insulator's, and that for electrons is the insulator's conduction edge less the channel's. By our own rule, the glass's valence edge passes over one filled level for every 20 anions, which in oxides usually puts it 0.2 to 0.7 eV under the highest, and with nitrogen can put it further. Its conduction edge passes over up to as many empty levels that are spread over fewer than ten atoms.", "run_times": ["r²SCAN and HSE06 on the channel's crystal (4 atoms): 11 s on 16 vCPUs (Intel Xeon).", "melt, quench and vibrations of the glass with PET-MAD, 6 runs (122 atoms): 4,022 to 5,899 s each on 4 vCPUs (AMD EPYC).", "r²SCAN relaxation of the glass in the DFT code, 5 runs (122 atoms): 102 to 635 s each on 16 vCPUs (AMD EPYC, Intel Xeon).", "levels of the glass in the DFT code, once with HSE06 and twice with dielectric-dependent PBE0, 5 runs (122 atoms): 272 to 422 s each on 16 vCPUs (AMD EPYC).", "r²SCAN relaxation of the glass in the DFT code, with no result: 557 s on 16 vCPUs (Intel Xeon).", "melt and quench of the insulator on the channel with PET-MAD, 10 runs (299 atoms): 1,350 to 2,890 s each on 16 vCPUs (AMD EPYC).", "r²SCAN relaxation of the stack in the DFT code, 10 runs (389 atoms): 254 to 959 s each on 16 vCPUs (AMD EPYC, Intel Xeon)."]}